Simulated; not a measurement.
{"material": "amorphous Ta₀.₅Ti₀.₅O₁.₆₄N₀.₄₁ on GaN", "family": "amorphous insulators on GaN and silicon carbide", "design": {"channel": "GaN", "host": "Ti", "guest": "Ta", "share": 0.5, "nitrogen": 0.2}, "what": "one cell of amorphous Ta₀.₅Ti₀.₅O₁.₆₄N₀.₄₁", "formula": "Ta17Ti17N15O54", "method": "Quenched from the melt with the learned potential PET-MAD, which also gave the vibrations, and relaxed with its cell in r²SCAN (our DFT code). The gap with vibrations is from one snapshot, so its difference from the gap at rest is noisy. A gap is at Γ. It passes over one filled level for every 20 anions, and up to as many empty ones that are spread over fewer than ten atoms. The optical permittivity is from r²SCAN in VASP.", "check_against_measurements": {"summary": "Barriers for holes were compared with 18 photoemission values from three groups, mostly of simple oxides on GaN. A change of insulator within one group's values was 0.63 eV off, against 1.03 eV for predicting no change, but among the metal oxides alone it was hardly better than predicting no change. Barriers for electrons failed the same check (1.6 eV off, no better than no change), and oxynitrides, the interface's own dipole and the other properties are unchecked.", "properties": {"barrier for holes": {"bar": "missed, with an error in a change of 0.63 eV, where 0.5 was allowed and predicting no change gives 1.03", "least_change_taken_as_resolved": "0.65 eV"}}, "failed": {"barrier for electrons": "an error in a change of 1.63 eV, against a bar of 0.50 and 1.60 for predicting no change"}}, "known_limit": "Against 12 measured cases on GaN and SiC, ten of this method's conduction edges were within about 0.8 eV, as often high as low. MgO's was about 3 eV too low, and that of an oxide of Al and Ti 1.5 eV too high. So a change in the barrier for electrons between insulators was no better than predicting none.", "caveats": ["By our own rule, a cell is partly crystallised if its cations' strongest Bragg peak is over half a perfect crystal's. Glassy ones have 0.15 to 0.4 of it, and some lie between.", "The hybrid's gaps of these glasses can miss those of real films by about 2 eV either way. Silica's is 9.9 eV against a measured 8.9 (Afanas'ev and Stesmans, 2000), and MgO's barriers on GaN are 2.3 eV for holes and 0.1 for electrons, against a measured 1.2 and 2.8 (Supardan and colleagues, 2019)."], "quench_ps": 14.1, "partly_crystallised": false, "density_g_cm3": 5.729, "optical_permittivity_zz": 5.058, "gap_ev": {"r2scan": 2.61, "hse06": 3.498, "dielectric_dependent_pbe0": 3.833, "dielectric_dependent_pbe0_with_vibrations": 3.65}, "cations": {"Ta": {"anions_around": 5.588, "median_bond_angstrom": 1.995}, "Ti": {"anions_around": 5.294, "median_bond_angstrom": 1.925}}, "largest_force_left_ev_angstrom": 0.053, "structure_from_learned_potential": {"lattice_angstrom": [[11.408, 0.0, 0.0], [0.0, 11.408, 0.0], [0.0, 0.0, 11.408]], "sites_fractional": [["O", 0.9372, 0.142, 0.0804], ["O", 0.7108, 0.115, 0.6131], ["O", 0.9005, 0.2032, 0.4381], ["Ti", 0.714, 0.6939, 0.061], ["N", 0.3564, 0.8558, 0.2123], ["O", 0.4109, 0.6431, 0.8139], ["Ta", 0.8562, 0.0789, 0.733], ["O", 0.0552, 0.6705, 0.5032], ["O", 0.8909, 0.6946, 0.6992], ["Ti", 0.883, 0.3621, 0.39], ["O", 0.0466, 0.8778, 0.2987], ["N", 0.9263, 0.222, 0.7234], ["O", 0.5272, 0.2169, 0.8899], ["Ta", 0.2395, 0.6858, 0.8728], ["O", 0.3973, 0.0628, 0.0298], ["Ta", 0.6951, 0.4024, 0.2105], ["O", 0.2303, 0.5136, 0.9131], ["Ta", 0.3954, 0.5758, 0.649], ["O", 0.2375, 0.0752, 0.7034], ["Ta", 0.1153, 0.4015, 0.903], ["Ti", 0.185, 0.8051, 0.2602], ["O", 0.7438, 0.7988, 0.1749], ["O", 0.536, 0.3544, 0.4771], ["N", 0.6556, 0.7651, 0.9174], ["N", 0.9414, 0.8886, 0.08], ["Ti", 0.0051, 0.7364, 0.0454], ["O", 0.3557, 0.3039, 0.3519], ["N", 0.3318, 0.7214, 0.0071], ["O", 0.2075, 0.2823, 0.568], ["O", 0.5385, 0.3998, 0.263], ["Ta", 0.8836, 0.8433, 0.2606], ["O", 0.7868, 0.9012, 0.7708], ["Ta", 0.5607, 0.1618, 0.0443], ["O", 0.7768, 0.5122, 0.8284], ["Ti", 0.9241, 0.6146, 0.832], ["N", 0.2253, 0.8703, 0.8675], ["N", 0.0007, 0.459, 0.795], ["Ti", 0.1406, 0.9664, 0.7637], ["Ta", 0.4755, 0.711, 0.2444], ["O", 0.5098, 0.8401, 0.3814], ["Ta", 0.6393, 0.9276, 0.8808], ["Ti", 0.6079, 0.7262, 0.4824], ["Ti", 0.4905, 0.7129, 0.9441], ["Ti", 0.8659, 0.3683, 0.7524], ["O", 0.6395, 0.0192, 0.0265], ["Ta", 0.2935, 0.1393, 0.1448], ["N", 0.2555, 0.8532, 0.4431], ["O", 0.55, 0.9884, 0.7529], ["Ti", 0.5925, 0.142, 0.7275], ["Ti", 0.5039, 0.3674, 0.7828], ["Ta", 0.0201, 0.0181, 0.018], ["Ti", 0.8472, 0.8334, 0.6379], ["O", 0.6545, 0.3189, 0.7143], ["O", 0.725, 0.0998, 0.8383], ["O", 0.6649, 0.1705, 0.3809], ["O", 0.9912, 0.4753, 0.3786], ["O", 0.0223, 0.3752, 0.0383], ["N", 0.0739, 0.8729, 0.6512], ["O", 0.3499, 0.5104, 0.507], ["O", 0.8619, 0.6753, 0.9742], ["O", 0.8235, 0.3198, 0.9209], ["N", 0.8604, 0.3357, 0.23], ["N", 0.7238, 0.518, 0.0904], ["O", 0.7326, 0.4244, 0.389], ["O", 0.7192, 0.8255, 0.5473], ["O", 0.2434, 0.2785, 0.1005], ["Ti", 0.7022, 0.433, 0.9497], ["N", 0.1801, 0.0284, 0.0648], ["O", 0.4697, 0.8799, 0.9377], ["O", 0.3828, 0.5828, 0.2783], ["O", 0.1585, 0.6574, 0.3009], ["O", 0.6017, 0.6504, 0.3396], ["O", 0.3528, 0.4085, 0.7347], ["O", 0.479, 0.6989, 0.578], ["O", 0.9969, 0.0222, 0.8454], ["O", 0.6826, 0.591, 0.5409], ["O", 0.2731, 0.066, 0.2951], ["O", 0.9613, 0.6765, 0.1888], ["O", 0.8866, 0.9967, 0.5822], ["O", 0.1562, 0.8008, 0.1005], ["O", 0.8174, 0.9757, 0.3408], ["Ta", 0.666, 0.4314, 0.56], ["Ti", 0.0071, 0.6284, 0.3502], ["O", 0.5457, 0.4486, 0.9111], ["N", 0.674, 0.2822, 0.0878], ["O", 0.4763, 0.1733, 0.1966], ["N", 0.0677, 0.677, 0.8977], ["Ta", 0.3087, 0.8958, 0.0185], ["O", 0.2444, 0.6723, 0.6797], ["Ta", 0.3713, 0.9449, 0.367], ["Ta", 0.1642, 0.7698, 0.5631], ["Ti", 0.4989, 0.2153, 0.3659], ["Ta", 0.2775, 0.2391, 0.6942], ["N", 0.5461, 0.6757, 0.0978], ["O", 0.8748, 0.7315, 0.3802], ["O", 0.1805, 0.2694, 0.8329], ["O", 0.8283, 0.3948, 0.5861], ["Ta", 0.7878, 0.0922, 0.4555], ["O", 0.4543, 0.0829, 0.4354], ["O", 0.5436, 0.4945, 0.6748], ["Ti", 0.8895, 0.293, 0.0728], ["Ti", 0.4157, 0.4437, 0.3696], ["O", 0.4526, 0.2126, 0.6822]]}, "structure_after_r2scan": {"lattice_angstrom": [[11.771, 0.142, -0.174], [0.142, 11.399, 0.197], [-0.174, 0.197, 10.729]], "sites_fractional": [["O", 0.9624, 0.1314, 0.091], ["O", 0.6743, 0.1244, 0.5696], ["O", 0.8923, 0.2051, 0.4496], ["Ti", 0.7126, 0.6711, 0.0684], ["N", 0.3373, 0.8717, 0.203], ["O", 0.4068, 0.63, 0.8322], ["Ta", 0.8752, 0.054, 0.7519], ["O", 0.0665, 0.6527, 0.5542], ["O", 0.8813, 0.6915, 0.6894], ["Ti", 0.8834, 0.3722, 0.408], ["O", 0.0405, 0.9525, 0.2532], ["N", 0.9274, 0.2008, 0.7248], ["O", 0.5315, 0.2041, 0.8837], ["Ta", 0.2387, 0.6844, 0.8865], ["O", 0.4066, 0.061, 0.0176], ["Ta", 0.694, 0.3752, 0.2127], ["O", 0.2326, 0.5143, 0.9345], ["Ta", 0.3898, 0.5685, 0.6554], ["O", 0.2446, 0.0771, 0.7075], ["Ta", 0.1393, 0.388, 0.9316], ["Ti", 0.1753, 0.8637, 0.2667], ["O", 0.7446, 0.7659, 0.2054], ["O", 0.5506, 0.3511, 0.4843], ["N", 0.6547, 0.7451, 0.9186], ["N", 0.9124, 0.8744, 0.0695], ["Ti", 0.9953, 0.7304, 0.052], ["O", 0.3661, 0.3161, 0.3486], ["N", 0.3382, 0.7241, 0.032], ["O", 0.2102, 0.2828, 0.5466], ["O", 0.5382, 0.3981, 0.2539], ["Ta", 0.8711, 0.8492, 0.2508], ["O", 0.7848, 0.8826, 0.7727], ["Ta", 0.5739, 0.1483, 0.0428], ["O", 0.7867, 0.4966, 0.8154], ["Ti", 0.9311, 0.6056, 0.8306], ["N", 0.2376, 0.8613, 0.8593], ["N", 0.013, 0.452, 0.8129], ["Ti", 0.1465, 0.9706, 0.7658], ["Ta", 0.4298, 0.7065, 0.2179], ["O", 0.5035, 0.8276, 0.3495], ["Ta", 0.6502, 0.9153, 0.8702], ["Ti", 0.5776, 0.7166, 0.4798], ["Ti", 0.4945, 0.711, 0.947], ["Ti", 0.8913, 0.3582, 0.7616], ["O", 0.6476, 0.9996, 0.0257], ["Ta", 0.3041, 0.1496, 0.1251], ["N", 0.2754, 0.8837, 0.452], ["O", 0.558, 0.9822, 0.7387], ["Ti", 0.5936, 0.1376, 0.7074], ["Ti", 0.5054, 0.3567, 0.7808], ["Ta", 0.0377, 0.9924, 0.0608], ["Ti", 0.8236, 0.8228, 0.6066], ["O", 0.6528, 0.3126, 0.7193], ["O", 0.7305, 0.0885, 0.8232], ["O", 0.673, 0.2012, 0.3325], ["O", 0.9761, 0.4952, 0.3969], ["O", 0.0341, 0.3718, 0.0634], ["N", 0.0918, 0.8881, 0.635], ["O", 0.3444, 0.5234, 0.4977], ["O", 0.8701, 0.6485, 0.9872], ["O", 0.8426, 0.3095, 0.9275], ["N", 0.8639, 0.334, 0.2399], ["N", 0.7201, 0.4989, 0.0865], ["O", 0.7329, 0.4287, 0.3902], ["O", 0.6857, 0.8247, 0.5372], ["O", 0.2442, 0.2899, 0.0635], ["Ti", 0.7093, 0.4147, 0.9391], ["N", 0.1992, 0.0349, 0.0477], ["O", 0.4756, 0.8746, 0.9267], ["O", 0.3358, 0.57, 0.2353], ["O", 0.1401, 0.7382, 0.368], ["O", 0.5102, 0.6118, 0.3588], ["O", 0.3534, 0.4074, 0.7341], ["O", 0.4692, 0.7047, 0.5911], ["O", 0.0081, 0.9991, 0.8666], ["O", 0.6748, 0.5948, 0.5334], ["O", 0.2807, 0.0813, 0.2845], ["O", 0.9709, 0.6981, 0.2245], ["O", 0.8615, 0.9926, 0.582], ["O", 0.1337, 0.8215, 0.1003], ["O", 0.8044, 0.9869, 0.3175], ["Ta", 0.6684, 0.4322, 0.5663], ["Ti", 0.9994, 0.6504, 0.4023], ["O", 0.5522, 0.4308, 0.915], ["N", 0.6836, 0.2647, 0.0769], ["O", 0.4735, 0.182, 0.1805], ["N", 0.0688, 0.6811, 0.9005], ["Ta", 0.3253, 0.9062, 0.0079], ["O", 0.2516, 0.6766, 0.6887], ["Ta", 0.3877, 0.9568, 0.3631], ["Ta", 0.1755, 0.7757, 0.5566], ["Ti", 0.501, 0.2379, 0.3628], ["Ta", 0.2807, 0.2392, 0.6838], ["N", 0.5505, 0.6711, 0.1131], ["O", 0.8948, 0.7776, 0.428], ["O", 0.1831, 0.2743, 0.8209], ["O", 0.8308, 0.3945, 0.5923], ["Ta", 0.7759, 0.1057, 0.4354], ["O", 0.4746, 0.0868, 0.4231], ["O", 0.5395, 0.4937, 0.6744], ["Ti", 0.911, 0.2853, 0.0873], ["Ti", 0.4115, 0.4718, 0.3469], ["O", 0.4504, 0.2128, 0.6706]]}, "run_times": ["r²SCAN and HSE06 on the channel's crystal in our DFT code (4 atoms): 11 s on 16 vCPUs (Intel Xeon).", "melt, quench and vibrations of the glass with PET-MAD, 6 runs (103 atoms): 1,838 to 2,485 s each on 4 vCPUs (AMD EPYC).", "r²SCAN relaxation of the glass in our DFT code, 6 runs (103 atoms): 249 to 842 s each on 16 vCPUs (AMD EPYC, Intel Xeon).", "levels of the glass in our DFT code, once with HSE06 and twice with dielectric-dependent PBE0, 6 runs (103 atoms): 284 to 391 s each on 16 vCPUs (AMD EPYC, Intel Xeon).", "melt and quench of the insulator on the channel with PET-MAD, 10 runs (286 atoms): 745 to 3,928 s each on 16 vCPUs (AMD EPYC, Intel Xeon).", "r²SCAN relaxation of the stack in our DFT code, 10 runs (376 atoms): 342 to 1,274 s each on 16 vCPUs (AMD EPYC, Intel Xeon)."]}